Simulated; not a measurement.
{"formula": "LiMgN", "space_group": "Pnma", "property": "lattice thermal conductivity", "of": {"temperature_K": 600}, "method": {"name": "the phonons' Boltzmann equation with three-phonon, four-phonon and isotope scattering, and wave-like tunnelling between branches, on forces from r²SCAN", "program": "The DFT code, phono3py 4.13 and FourPhonon 1.3, with our own scripts for the force constants", "known_error": "In our test of r²SCAN near 300 K on 7 crystals with such strongly damped phonons, it was typically a factor of 1.4 from the measured value, and mostly too low."}, "notes": ["The crystal is taken as perfectly ordered, and any mixing of its elements on one kind of site, as in a solid solution, would usually lower the conductivity, and greatly if their masses differ widely.", "The conductivity is a mean over directions, for the perfect lattice as it is at 0 K, whether or not that survives to this temperature.", "The force constants were fitted to the forces in 118 randomly displaced supercells, with Born charges found by perturbation theory with r²SCAN.", "The strongest bonds set the cubic forces' share, which says little of a loosely held atom.", "The carriers' medians are weighted by the heat that each mode carries, and that of the free path needn't be the product of the other two. These medians follow whichever modes still carry the heat, so more scattering can raise them.", "Branches are counted from the lowest at each wavevector.", "The phonons' mesh has 819 wavevectors, and a listed mode's share of the heat is that of all its equivalent wavevectors together. The modes nearest Γ also stand for the longer waves that the mesh misses, so their shares, and those of the lowest frequencies, depend on the mesh. The four-phonon rates are sampled at random, so the lifetime and share of a mode that is scattered mostly that way can be far off.", "Tunnelling between branches is in the conductivity, and is left out of the shares of the heat and of the medians.", "The grains' walls are taken to scatter every phonon. The values by axis within one grain have the bulk crystal's tunnelling.", "Wavevectors q are in the reciprocal axes of the conventional cell.", "The remaining notes are on the crystal's structure and ground state.", "The gap in r²SCAN is typically 20 to 30% too narrow, by our tests."], "caution": "Some of these results are doubtful; see the notes after them.", "values": {"conductivity_W_per_m_K": 4.9, "conductivity_by_axis_W_per_m_K": {"a": 4.6, "b": 5.0, "c": 4.9}, "isotopically_pure_conductivity_W_per_m_K": 4.9, "conductivity_in_100_nm_grains_W_per_m_K": 4.3, "conductivity_by_axis_within_one_100_nm_grain_W_per_m_K": {"a": 4.1, "b": 4.5, "c": 4.4}, "frequency_below_which_heat_is_carried_in_100_nm_grains_cm-1": {"50%": 154, "90%": 351}, "percent_of_heat_by_the_lowest_three_branches_in_100_nm_grains": 60, "lattice_thermal_diffusivity_mm2_per_s": 1.3, "isochoric_heat_capacity_MJ_per_m3_K": 3.69, "heat_carriers": {"median_free_path_nm": 8.3, "median_speed_km_per_s": 5.4, "median_lifetime_ps": 1.2, "percent_of_heat_capacity_that_carries_half_the_heat": 0.97}, "frequency_below_which_heat_is_carried_cm-1": {"50%": 134, "90%": 331}, "percent_of_heat_by_frequency_cm-1": {"0 to 50": 6, "50 to 100": 28, "100 to 150": 21, "150 to 200": 12, "200 to 250": 9, "250 to 300": 9, "300 to 350": 6, "350 to 400": 2, "400 to 450": 2, "over 450": 5}, "percent_of_heat_by_branch": {"1": 18, "2": 26, "3": 22, "4": 3, "5": 3, "6": 2, "7 to 36": 26}, "modes_that_carry_the_most_heat": [{"branch": 2, "at": "q = (1/7, 1/13, 1/9)", "equivalent_wavevectors": 8, "frequency_cm-1": 84, "speed_km_per_s": 7.0, "lifetime_ps": 4.5, "percent_of_heat": 2.7}, {"branch": 3, "at": "q = (1/7, 1/13, 0)", "equivalent_wavevectors": 4, "frequency_cm-1": 104, "speed_km_per_s": 10, "lifetime_ps": 3.9, "percent_of_heat": 2.6}, {"branch": 3, "at": "q = (0, 0, 1/9)", "equivalent_wavevectors": 2, "frequency_cm-1": 76, "speed_km_per_s": 10, "lifetime_ps": 5.8, "percent_of_heat": 2.4}, {"branch": 3, "at": "q = (1/7, 1/13, 1/9)", "equivalent_wavevectors": 8, "frequency_cm-1": 117, "speed_km_per_s": 9.1, "lifetime_ps": 2.2, "percent_of_heat": 2.2}, {"branch": 2, "at": "q = (0, 1/13, 0)", "equivalent_wavevectors": 2, "frequency_cm-1": 53, "speed_km_per_s": 7.1, "lifetime_ps": 10, "percent_of_heat": 2.1}, {"branch": 2, "at": "q = (1/7, 0, 0)", "equivalent_wavevectors": 2, "frequency_cm-1": 48, "speed_km_per_s": 7.1, "lifetime_ps": 11, "percent_of_heat": 2.0}, {"branch": 3, "at": "q = (1/7, 0, 1/9)", "equivalent_wavevectors": 4, "frequency_cm-1": 91, "speed_km_per_s": 9.1, "lifetime_ps": 3.2, "percent_of_heat": 1.7}, {"branch": 3, "at": "q = (0, 1/13, 0)", "equivalent_wavevectors": 2, "frequency_cm-1": 67, "speed_km_per_s": 8.9, "lifetime_ps": 5.0, "percent_of_heat": 1.6}], "heat_capacity_weighted_anharmonic_linewidth_percent_of_frequency": 5.9, "cubic_forces_at_classical_thermal_displacements_percent_of_harmonic": 21, "four_phonon_percent_of_heat_carrying_phonons_scattering": 16, "tunnelling_percent_of_conductivity": 21}, "structure": {"cell": {"a": 7.13, "b": 3.482, "c": 4.983}, "sites": [["Li", "4c", 0.0968, 0.25, 0.0271], ["Mg", "4c", 0.1437, 0.25, 0.5198], ["N", "4c", 0.3796, 0.25, 0.7691]], "relaxed_in": "r²SCAN", "starting_structure": "a calculated one from the Materials Project"}, "ground_state": {"method": "r²SCAN", "program": "dft", "energy_above_hull_meV_per_atom": 0, "magnetic_order": "none"}, "notes_on_the_results": {"notes": ["The conductivity would be 17% higher without four-phonon scattering, and unchanged in the relaxation-time approximation.", "Our own correction for the longest sound waves, which phono3py's mesh samples poorly, gives 9% of the conductivity.", "Tunnelling isn't calculated again for the mean values without four-phonon scattering, with one isotope of each element and in grains, but is held at 1.0 W/(m K).", "By the fitted force constants, the lowest optical mode at Γ is 175 cm⁻¹, moving the atoms mostly along c, with 50% of its kinetic energy on Mg, 33% on Li and 17% on N; and the lowest mode of the waves that double the cell, at q = (1/2, 0, 0), is 120 cm⁻¹, moving the atoms mostly along c, with 58% of its kinetic energy on Mg, 23% on N and 20% on Li.", "At 600 K its phonons are strongly damped. Heat then also shifts their frequencies, which is left out, and can change the value by a third or more.", "A separate calculation of its harmonic spectrum, by frozen waves, found no imaginary mode at its own wavevectors."]}, "run_times": {"this_property": ["Drawing of randomly displaced supercells: 2 s on 4 vCPUs (Intel Xeon).", "r²SCAN single point, 74 runs: from 7 s (36 atoms, 2×2×2 k-mesh) to 20 s (60 atoms, 6 k-points) on 4 vCPUs (AMD EPYC), summing to 16 min.", "r²SCAN single point, 48 runs (60 atoms): from 5 s (8 k-points) to 12 s (2×2×2 k-mesh) on 16 vCPUs (AMD EPYC), summing to 6.8 min.", "r²SCAN DFPT permittivity and Born charges with their ground state (12 atoms, 120 k-points, further k-points of its own for the field's response): 15 s on 4 vCPUs (AMD EPYC 9R45).", "phono3py and FourPhonon, phonon Boltzmann transport with three-phonon scattering and randomly sampled four-phonon processes, after a fit of force constants to given forces (12 atoms, 819 three-phonon q-points): 4.9 min on 16 vCPUs (AMD EPYC).", "Together these used 4.2 vCPU-hours."]}}